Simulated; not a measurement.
{"formula": "Ta4Nb4Ru", "space_group": "I4/mmm", "property": "orbital make-up of the electronic states", "method": {"name": "r²SCAN, with Löwdin's projections of the states", "program": "our DFT code", "known_error": "In our tests on 61 crystals, our DFT code and VASP agreed within 0.05 eV on a centre and 1 point on a share nine times in ten, but another choice of orbitals often changes a share by 10 to 60% of itself, and typically moves a centre by 0.1 eV, or by 0.3 for an early metal's d and 0.7 for a metal's p."}, "notes": ["Our DFT code projects the states on free atoms' orbitals, made orthogonal by Löwdin's method, and our own script averages over energy, so counts and shares are approximate.", "A shell's centre is the mean energy of the middle 80% of its filled states, over all its element's atoms, and its marks are the means around their 10% and 90% points. Its count includes its share of the bonds, so a formally empty shell has one too.", "Energies are from the Fermi level, and states are counted down to −12 eV, or −17 for Ta 5d and Nb 4d. A shell may have gaps between its marks, so its centre is a mean and needn't be a level. Weight in a distant band can pull a mark far out, and the centre too.", "Densities of states are of both spins, and are converged to about 5%, except beside narrow peaks and in dips. Those at the Fermi level are averaged over about 0.1 eV, so beside a steep edge they take in its tail.", "The rest of the states lies in shells that aren't named, such as most elements' outer s, or in no orbital, as between the atoms. Most metals' empty p shells aren't projected on, so their neighbours' counts and shares take in part of that weight.", "These states are calculated without spin–orbit coupling, which would split Ta 5d."], "structure": {"cell": {"a": 9.813, "c": 3.249}, "sites": [["Ta", "8h", 0.3378, 0.3378, 0], ["Nb", "8i", 0.3323, 0, 0], ["Ru", "2a", 0, 0, 0]], "relaxed_in": "r²SCAN", "starting_structure": "a calculated one from the Alexandria database"}, "values": {"filled_shells": {"Ta 5d": {"electrons_per_atom": 3.9, "centre_eV": -2.01, "lower_mark_eV": -4.0, "upper_mark_eV": -0.4}, "Nb 4d": {"electrons_per_atom": 4.3, "centre_eV": -1.69, "lower_mark_eV": -3.6, "upper_mark_eV": -0.3}, "Ru 4d": {"electrons_per_atom": 7.3, "centre_eV": -2.85, "lower_mark_eV": -4.3, "upper_mark_eV": -1.1}}, "states_at_the_fermi_level_per_eV_per_atom": 1.0, "mean_states_per_eV_per_atom_in_ranges_from_the_fermi_level": {"−1.5 to 0 eV": 1.32, "−0.3 to 0 eV": 1.16, "0 to 0.3 eV": 0.77, "0 to 1.5 eV": 0.58}, "shares_at_the_fermi_level_percent": {"Nb 4d": 48, "Ta 5d": 34, "Ru 4d": 4, "the rest": 13}, "states_at_the_fermi_level_per_eV_per_atom_of_its_element": {"Ta 5d": 0.77, "Nb 4d": 1.08, "Ru 4d": 0.38}}, "ground_state": {"method": "r²SCAN", "program": "our DFT code", "energy_above_hull_meV_per_atom": 0, "magnetic_order": "none"}, "notes_on_the_results": {"notes": ["Within 1.5 eV of the Fermi level the density of states, per eV and atom and averaged over about 0.1 eV, is highest (1.52) at −1.30 eV. Within 1.5 eV of the Fermi level it is lowest (0.36) at +0.65 eV."]}, "run_times": {"this_property": ["Our DFT code, r²SCAN single point with density of states (9 atoms, 12×12×12 k-mesh, 21×21×21 k-mesh for the density of states): 66 s on 16 vCPUs (AMD EPYC)."]}}